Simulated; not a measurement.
{"reaction": "Ti(C5Me5)(NH2)3 → Ti(C5Me5)(NH2)2 + NH2", "what": "Loss of NH2 from triamido(pentamethylcyclopentadienyl)titanium as a radical, in the gas", "ligands": {"C5Me5": "pentamethylcyclopentadienyl", "NH2": "amido"}, "about": "Each species is calculated as one uncharged molecule in vacuum, in its lowest form found, whatever its form in a real solid, liquid or vapour. Molecules are chosen to fill series, and some have never been made.", "series": ["Loss of X from Ti(C5Me5)X3 as a radical, in the gas", "Loss of NH2 from Ti(NH2)3Z as a radical, in the gas"], "method": {"program": "The DFT code, in Gaussian basis sets, with all electrons and scalar relativity (X2C).", "structures": "Shapes, conformers and spins were searched with the learned potential OrbMol-v2. The lowest few of each spin were then relaxed in PBE0-D3(BJ), which also gave the harmonic vibrations. That used x2c-TZVPPall on C and H, and the energies' basis on other atoms.", "energies": "Single points on those structures, each with a search for lower electronic states, in x2c-TZVPPall (quadruple zeta from K on) with added diffuse functions, and with no counterpoise correction. Open shells are unrestricted, and so is a singlet where that lowers it. Each species has the spin that is lowest in ωB97M-V, which is the main method. ωB97M(2) is a double hybrid. Its second-order term can fail badly for a partly filled d shell, above all in the first row.", "CCSD(T)": "On restricted Hartree–Fock orbitals, in x2c-TZVPPall, plus MP2's change on going to x2c-QZVPPall with added diffuse functions. Hf to Hg instead have cc-pwCVTZ-PP and cc-pwCVQZ-PP, with core potentials. The valence is correlated, with any shells just under it, and the rest is frozen. It isn't extrapolated to a complete basis.", "thermal_terms": "An ideal gas at 1 bar, of rigid rotors with PBE0-D3(BJ)'s unscaled harmonic vibrations. The entropy of modes under about 100 cm⁻¹ is damped by Grimme's formula. Only one conformer counts, so entropies and free energies of floppy molecules are rough. All the methods share these terms, and the spin–orbit shift.", "charges_and_bond_orders": "Intrinsic charges and spin populations come from the DFT code's own form of intrinsic atomic orbitals, and bond orders are Wiberg–Mayer indices in similar orbitals.", "spin_orbit_coupling": "Only degenerate radicals' first-order lowering is counted, from their PBE0 orbitals, or for a free atom from the DFT code's built-in PBE atom."}, "check_against_measurements": "This reaction counts as unchecked, as the check had too few cases like it. On 30 measured transition metals' bond enthalpies (nearly all to F, Cl or methyl, and none of them to Zr or Hf), ωB97M-V is off by a mean of 18 kJ/mol (4.8%), and passes the marks that were set beforehand.", "check_of_the_search": "Of 139 random reactions that were searched again, with 2.5 times the effort and other random starts, 0 of 263 species and 2 of 32 saddles came out over 4 kJ/mol lower. The largest fall in a barrier was 41 kJ/mol (13%). The reaction enthalpies moved by a mean of 0.1 kJ/mol (0.04%). That leaves out 1 whose repeat hadn't ended.", "products_less_reactants": {"enthalpy_at_298_K_kJ_per_mol": {"ωB97M-V": 309.8, "PBE0-D3(BJ)": 311.1, "r²SCAN-D4": 328.3, "ωB97M(2)": 334.3, "CCSD(T)": 333.2}, "agreement": "The 5 values agree on its sign. They span 25 kJ/mol, or 8% of ωB97M-V's.", "its_parts_kJ_per_mol": {"ωB97M-V electronic energy": 324.3, "spin–orbit shift": 0.0, "PBE0-D3(BJ) zero-point energy": -20.4, "heating to 298 K": 5.9}, "PBE0-D3(BJ)_entropy_at_298_K_J_per_mol_K": 171, "ωB97M-V_Gibbs_energy_at_1_bar_kJ_per_mol": {"298 K": 259, "500 K": 225, "700 K": 192}, "D3(BJ)_dispersion's_part_of_PBE0's_value_kJ_per_mol": 14.3}, "the_broken_bond_in_PBE0-D3(BJ)": {"ligand": "NH2", "distances_Å": {"Ti–N": 1.91}, "bond_order": 1.03, "relaxed_force_constant_N_per_m": 294, "ligand's_intrinsic_charge_e": -0.35, "ligand's_Bader_charge_e": -0.55, "electronic_energy_to_part_the_unrelaxed_fragments_kJ_per_mol": 374, "their_relaxation_afterwards_kJ_per_mol": {"the rest": -46, "the ligand": -3}}, "ceilings_on_the_rate": {"method": "A rough ceiling, as no path was searched: the equilibrium constant, times the rate at which the two products would rejoin if every collision of hard spheres 5 Å across did so, and at most kT/h. A barrier to rejoining, a change of spin or the need to line up makes the real rate lower, perhaps by powers of ten. It's the forward rate alone, in the high-pressure limit, so a small molecule at a reactor's pressure can be far slower, and a surface far faster. The rates aren't checked against measurements, and an error of 10 kJ/mol changes one 8-fold at 300 °C. The methods share their entropies, whose error can be tenfold too, and isn't in the spread.", "200 °C": {"log10_of_the_rate_per_s": {"ωB97M-V": -15.3, "PBE0-D3(BJ)": -15.5, "r²SCAN-D4": -17.4, "ωB97M(2)": -18.0, "CCSD(T)": -17.9}, "spread_across_methods_in_powers_of_ten": 2.7, "in_ωB97M-V": {"set_by": "the products' parting", "ΔH_kJ_per_mol": 309, "log10_of_the_prefactor_of_exp(−ΔH/RT)_per_s": 18.8}}, "300 °C": {"log10_of_the_rate_per_s": {"ωB97M-V": -9.4, "PBE0-D3(BJ)": -9.5, "r²SCAN-D4": -11.1, "ωB97M(2)": -11.7, "CCSD(T)": -11.6}, "spread_across_methods_in_powers_of_ten": 2.2, "in_ωB97M-V": {"set_by": "the products' parting", "ΔH_kJ_per_mol": 308, "log10_of_the_prefactor_of_exp(−ΔH/RT)_per_s": 18.7}}, "400 °C": {"log10_of_the_rate_per_s": {"ωB97M-V": -5.3, "PBE0-D3(BJ)": -5.4, "r²SCAN-D4": -6.7, "ωB97M(2)": -7.2, "CCSD(T)": -7.1}, "spread_across_methods_in_powers_of_ten": 1.9, "in_ωB97M-V": {"set_by": "the products' parting", "ΔH_kJ_per_mol": 307, "log10_of_the_prefactor_of_exp(−ΔH/RT)_per_s": 18.5}}}, "species": [{"species": "Ti(C5Me5)(NH2)3", "name": "triamido(pentamethylcyclopentadienyl)titanium", "formula": "C10H21N3Ti", "spin": "singlet", "starts_relaxed": {"by the learned potential": 32, "by DFT, until clearly higher": 2}, "in_PBE0-D3(BJ)": {"bonds_to_the_centre": [{"ligand": "C5Me5", "count": 1, "binds": "by 5 of its 5 possible donor atoms", "distances_Å": {"Ti–C": [2.371, 2.375, 2.382, 2.384, 2.387]}, "sum_of_those_bonds'_orders": 1.07, "ligand's_intrinsic_charge_e": -0.3}, {"ligand": "NH2", "count": 3, "distances_Å": {"Ti–N": 1.909}, "bond_order": 1.03, "relaxed_force_constant_N_per_m": 298, "ligand's_intrinsic_charge_e": -0.34}], "angles_degrees": {"C5Me5–Ti–N": [115, 116], "N–Ti–N": [103]}, "centre's_charge_e": {"intrinsic": 1.34, "Bader": 2.08}, "dipole_moment_D": 1.09, "highest_filled_level_eV": -6.07, "orbital_gap_eV": 5.73, "zero_point_energy_kJ_per_mol": 783.4, "entropy_at_298_K_J_per_mol_K": 592, "strongest_harmonic_infrared_bands_[cm⁻¹,km/mol]": [[435, 128], [670, 154], [682, 239], [1528, 124], [3040, 191]], "atoms_Å": "Ti 0.000 0.000 0.000; C 3.369 -0.118 0.386; C 2.274 -0.264 -0.615; C 1.752 0.782 -1.421; C 2.244 2.186 -1.435; C 0.748 0.234 -2.249; C -0.068 0.964 -3.260; C 0.659 -1.156 -1.967; C -0.220 -2.131 -2.670; C 1.613 -1.464 -0.970; C 1.892 -2.823 -0.429; H 4.352 -0.160 -0.093; H 3.343 -0.914 1.130; H 3.305 0.834 0.915; H 2.508 2.528 -0.434; H 3.135 2.277 -2.065; H 1.498 2.873 -1.835; H 0.352 0.850 -4.264; H -1.093 0.593 -3.284; H -0.113 2.032 -3.045; H -0.515 -2.955 -2.017; H 0.291 -2.569 -3.532; H -1.128 -1.653 -3.040; H 2.321 -2.778 0.571; H 0.985 -3.425 -0.366; H 2.600 -3.357 -1.070; N -0.205 1.836 0.481; H -0.348 2.082 1.450; H -0.064 2.674 -0.062; N 0.303 -0.844 1.687; H 1.173 -1.055 2.152; H -0.459 -1.289 2.177; N -1.780 -0.545 -0.428; H -2.557 0.049 -0.177; H -2.111 -1.315 -0.989"}}, {"species": "Ti(C5Me5)(NH2)2", "name": "diamido(pentamethylcyclopentadienyl)titanium", "formula": "C10H19N2Ti", "spin": "doublet", "⟨S²⟩_in_ωB97M-V": 0.753, "starts_relaxed": {"by the learned potential": 32, "by DFT, until clearly higher": 2}, "in_PBE0-D3(BJ)": {"bonds_to_the_centre": [{"ligand": "C5Me5", "count": 1, "binds": "by 5 of its 5 possible donor atoms", "distances_Å": {"Ti–C": [2.331, 2.345, 2.351, 2.355, 2.36]}, "sum_of_those_bonds'_orders": 1.09, "ligand's_intrinsic_charge_e": -0.37}, {"ligand": "NH2", "count": 2, "distances_Å": {"Ti–N": 1.926}, "bond_order": 0.96, "relaxed_force_constant_N_per_m": 283, "ligand's_intrinsic_charge_e": -0.42}], "angles_degrees": {"C5Me5–Ti–N": [121], "N–Ti–N": [118]}, "centre's_charge_e": {"intrinsic": 1.21, "Bader": 1.76}, "centre's_intrinsic_spin_population": 1.06, "dipole_moment_D": 0.38, "highest_filled_level_eV": -4.68, "orbital_gap_eV": 4.08, "zero_point_energy_kJ_per_mol": 712.6, "entropy_at_298_K_J_per_mol_K": 568, "strongest_harmonic_infrared_bands_[cm⁻¹,km/mol]": [[469, 169], [627, 138], [690, 136], [3037, 206], [3132, 71]], "atoms_Å": "Ti 0.000 0.000 0.000; C 3.014 -1.508 0.358; C 2.144 -0.406 0.859; C 2.113 0.920 0.353; C 2.966 1.465 -0.743; C 1.202 1.662 1.150; C 0.905 3.116 1.003; C 0.654 0.791 2.125; C -0.326 1.166 3.185; C 1.235 -0.490 1.945; C 0.981 -1.696 2.784; H 3.159 -1.449 -0.722; H 2.592 -2.488 0.586; H 4.003 -1.469 0.824; H 3.196 0.703 -1.489; H 2.477 2.293 -1.258; H 3.919 1.839 -0.353; H 0.886 3.421 -0.045; H -0.059 3.375 1.442; H 1.662 3.723 1.508; H -0.940 0.315 3.483; H -1.003 1.952 2.850; H 0.184 1.532 4.082; H 1.054 -2.615 2.201; H 1.705 -1.767 3.602; H -0.013 -1.672 3.231; N -1.443 1.223 -0.365; H -2.193 0.969 -0.997; H -1.624 2.160 -0.037; N 0.016 -1.684 -0.935; H 0.685 -2.439 -0.940; H -0.738 -1.938 -1.563"}}, {"species": "NH2", "name": "aminyl radical", "formula": "H2N", "smiles": "[NH2]", "spin": "doublet", "⟨S²⟩_in_ωB97M-V": 0.753}], "run_times": ["search over shapes, conformers and spins, with the learned potential OrbMol-v2, 3 runs (3 to 35 atoms): 13 to 299 s each on 4 vCPUs (AMD EPYC).", "PBE0-D3(BJ) relaxations and vibrations, in the DFT code, 2 runs (32 to 35 atoms): 826 to 933 s each on 16 vCPUs (Intel Xeon).", "single points in four functionals, with PBE0's charges and bond orders, in the DFT code, 2 runs (32 to 35 atoms): 426 to 465 s each on 16 vCPUs (AMD EPYC).", "PBE0-D3(BJ) relaxations and vibrations, in the DFT code (3 atoms): 11 s on 4 vCPUs (AMD EPYC).", "single points in four functionals, with PBE0's charges and bond orders, in the DFT code (3 atoms): 13 s on 4 vCPUs (AMD EPYC).", "CCSD(T) in a triple-zeta basis, and MP2 in a quadruple-zeta one, in the DFT code, 2 runs (32 to 35 atoms): 126 to 398 s each on one H200.", "CCSD(T) in a triple-zeta basis, and MP2 in a quadruple-zeta one, in the DFT code (3 atoms): 6 s on 4 vCPUs (AMD EPYC).", "PBE0-D3(BJ) single points of the two unrelaxed fragments, in the DFT code (32 atoms): 52 s on 8 vCPUs (AMD EPYC)."]}